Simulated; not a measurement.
{"formula": "YPt6Cu6", "space_group": "Immm", "property": "relaxed structure and formation energy", "method": {"name": "r²SCAN", "program": "our DFT code", "known_error": "On alloys and other crystals with few anions or none in our tests, it missed measured formation enthalpies by 0.05 eV per atom and volumes by 1.5% on average. Its competing phases and elements may have used any of our builds. Put on one zero, their energies agreed within 0.13 meV per atom in nine of ten, but about one magnetic run in fifty ended in another state."}, "notes": ["A learned potential took the relaxation's first steps, and DFT finished it. No distortion of lower symmetry was looked for, except any that an order of spins or orbitals brings, so the crystal may be unstable against one.", "The values with spin–orbit coupling rest on a further run, with no atom moved. All the others leave it out. In our tests on six compounds, our DFT code and VASP differed by 0.01 eV per atom on average in the coupling's effect on the formation energy.", "The hull is built from a list of measured and predicted phases of these elements, in the same method. Most of those were relaxed by a learned potential and then loosely by DFT, which in a few left the potential's cell as it was.", "In our tests the cohesive energies of 22 transition metals missed by 0.4 eV per atom on average, and a compound carries its elements' errors in proportion.", "The states at the Fermi level are averaged over about 0.1 eV.", "A label such as Pt1 counts that element's sites, in the structure's order.", "The formation energy is relative to hcp Y (ferromagnetic in r²SCAN, unlike the real metal; the moments lower that metal by about 40 meV per Y atom), fcc Pt and fcc Cu.", "Our list of phases has no other structure of this formula, so none was compared."], "structure": {"cell": {"a": 4.964, "b": 8.58, "c": 8.779}, "sites": [["Y", "2a", 0, 0, 0], ["Pt", "4g", 0, 0.3421, 0], ["Pt", "4h", 0, 0.2989, 0.5], ["Pt", "4i", 0, 0, 0.3452], ["Cu", "4j", 0.5, 0, 0.2317], ["Cu", "8k", 0.25, 0.25, 0.25]], "relaxed_in": "r²SCAN", "before_relaxation": {"source": "a calculated one from the Alexandria database", "space_group": "Immm", "cell": {"a": 5.001, "b": 8.668, "c": 8.897}, "sites": [["Y", "2a", 0, 0, 0], ["Pt", "4g", 0, 0.3424, 0], ["Pt", "4h", 0, 0.2992, 0.5], ["Pt", "4i", 0, 0, 0.3462], ["Cu", "4j", 0.5, 0, 0.2308], ["Cu", "8k", 0.25, 0.25, 0.25]]}}, "values": {"formation_energy_eV_per_atom": -0.393, "energy_above_hull_meV_per_atom": 48, "cohesive_energy_eV_per_atom": 5.13, "band_gap_eV": 0.0, "states_at_fermi_level_per_eV_per_atom": 0.32, "unenhanced_sommerfeld_coefficient_mJ_per_K2_per_mol_of_atoms": 0.75, "density_g_per_cm3": 14.57, "volume_Å3_per_atom": 14.38, "magnetic_order": "none", "formation_energy_with_spin_orbit_eV_per_atom": -0.373, "band_gap_with_spin_orbit_eV": 0.0, "states_at_fermi_level_with_spin_orbit_per_eV_per_atom": 0.33, "dimensions_of_bonding": 3, "is_polar": false, "nearest_neighbours_Å": {"Cu–Cu": 2.48, "Pt–Cu": 2.56, "Y–Pt": 2.94}, "neighbours": {"Y": "8 Pt (2 at 2.94, 4 at 3.02 and 2 at 3.03 Å) and 12 Cu (4 at 3.21 and 8 at 3.31 Å)", "Pt1": "6 Cu (4 at 2.64 and 2 at 2.72 Å), 7 Pt (1 at 2.71, 2 at 2.76 and 4 at 3.14 Å) and 1 Y at 2.94 Å", "Pt2": "6 Cu (4 at 2.56 and 2 at 2.67 Å), 4 Pt (2 at 2.76 and 2 at 2.90 Å) and 2 Y at 3.02 Å", "Pt3": "6 Cu (4 at 2.62 and 2 at 2.67 Å), 7 Pt (1 at 2.72, 2 at 2.90 and 4 at 3.14 Å) and 1 Y at 3.03 Å", "Cu1": "4 Cu at 2.48 Å, 6 Pt (4 at 2.67 and 2 at 2.72 Å) and 2 Y at 3.21 Å [distorted icosahedron]", "Cu2": "4 Cu at 2.48 Å, 6 Pt (2 at 2.56, 2 at 2.62 and 2 at 2.64 Å) and 2 Y at 3.31 Å [icosahedron]"}, "lowest_mixture_of_other_formulas": [{"formula": "PtCu3", "space_group": "Pm-3m", "share_of_atoms": 0.462, "formation_energy_eV_per_atom": -0.158, "structure_is_from": "the Materials Project"}, {"formula": "YPt3", "space_group": "Pm-3m", "share_of_atoms": 0.308, "formation_energy_eV_per_atom": -1.057, "structure_is_from": "the Materials Project"}, {"formula": "PtCu", "space_group": "R-3m", "share_of_atoms": 0.231, "formation_energy_eV_per_atom": -0.184, "structure_is_from": "the Materials Project"}], "energy_above_that_mixture_meV_per_atom": 48}, "notes_on_the_results": {"notes": ["No lower state came from starting with parallel spins."]}, "run_times": {"relaxation_and_ground_state": ["The learned potential PET-MAD, first guess at the structure, which DFT may not use (13 atoms): 15 s on 4 vCPUs (AMD EPYC).", "Our DFT code, r²SCAN single point, 4 runs (13 atoms): from 19 s (160 k-points, light settings) to 36 s (160 k-points, spin-polarised, light settings) on 4 vCPUs (Intel Xeon), summing to 1.9 min.", "Our DFT code, r²SCAN single point (13 atoms, 500 k-points): 9 s on 16 vCPUs (AMD EPYC).", "Our DFT code, r²SCAN relaxation (13 atoms, 256 k-points, 5 steps): 14 s on 16 vCPUs (Intel Xeon).", "Our DFT code, r²SCAN single point with band energies (13 atoms, 256 k-points, bands at 228 k-points): 23 s on 16 vCPUs (Intel Xeon).", "Our DFT code, r²SCAN single point with density of states (13 atoms, 144 k-points, 1,152-point k-mesh for the density of states): 11 s on 16 vCPUs (AMD EPYC).", "Our DFT code, r²SCAN+SOC single point with density of states (13 atoms, 144 k-points, 1,152-point k-mesh for the density of states): 36 s on 16 vCPUs (AMD EPYC).", "Together these used 33 vCPU-minutes."]}}